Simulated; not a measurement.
{"formula": "Sr2CuTeO6", "space_group": "I4/m", "property": "Bader charges", "method": {"name": "r²SCAN, with Bader's analysis of the density", "program": "our DFT code", "known_error": "In our tests on over 100 crystals, our DFT code's and VASP's mean charges of an element differed by 0.01 e in the median, and by about 0.3 e at most, in perchlorates, where our DFT code's match a calculation with all the electrons."}, "notes": ["A Bader charge is not an oxidation state: in a salt it's usually smaller, and in an alloy it also counts how the atoms share the space.", "Our own script averages the atoms' charges, and gives any maximum of the density on a bond between two like atoms of a non-metal or metalloid to those atoms.", "The values leave out spin–orbit coupling.", "The remaining notes are on the crystal's structure and ground state.", "r²SCAN can choose the wrong magnetic order, or give one to a crystal that really has none."], "caution": "The crystal's structure or ground state is in some doubt; see the notes after the results.", "structure": {"cell": {"a": 5.418, "c": 8.555}, "sites": [["Sr", "4d", 0, 0.5, 0.25], ["Cu", "2a", 0, 0, 0], ["Te", "2b", 0, 0, 0.5], ["O", "4e", 0, 0, 0.2759], ["O", "8h", 0.2013, 0.3035, 0]], "relaxed_in": "r²SCAN", "starting_structure": "a measured one from the Crystallography Open Database"}, "values": {"mean_charges_e": {"Sr": 1.64, "Cu": 1.28, "Te": 3.37, "O": -1.32}, "mean_basin_volumes_Å3": {"Sr": 15.9, "Cu": 8.9, "Te": 8.3, "O": 12.8}}, "ground_state": {"method": "r²SCAN", "program": "our DFT code", "energy_above_hull_meV_per_atom": 0, "magnetic_order": "antiferromagnetic"}, "notes_on_the_results": {"notes": ["The remaining notes are on the crystal's structure and ground state.", "Without a U, the gap in r²SCAN of a compound with moments on an open d shell can be several times too narrow."]}, "run_times": {"this_property": ["Our DFT code, r²SCAN single point with Bader charges (20 atoms, 216 k-points, spin-polarised): 32 s on 16 vCPUs (AMD EPYC)."]}}